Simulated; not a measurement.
{"formula": "Cs2TlBr3", "space_group": "C2/m", "property": "refractive index and optical absorption", "method": {"name": "r²SCAN+rVV10 by independent particles, moved to HSE06's gap, without excitons, local fields, phonons or spin–orbit coupling", "program": "dft", "known_error": "In our tests on 54 crystals with direct gaps over 1.2 eV, it missed the refractive index measured below the gap by 3% on average, while Abbe numbers were about a quarter too high, and absorption near the edge was often only half the measured."}, "notes": ["If p, d or f levels of Tl form a band edge, spin–orbit coupling mixes them, which can brighten a weak or forbidden transition, though not one that parity forbids, and can shrink the spread between polarisations.", "The onsets share the error of HSE06's gap. In our tests on ten halides of Tl or Pb, HSE06 without spin–orbit coupling missed the measured gap by 0.3 eV on average, either way.", "In our tests on five halides of Tl or Pb, HSE06's gap with the coupling was 0.4 to 1.0 eV narrower than the measured one.", "Coordinates of k are in the reciprocal axes of the conventional cell.", "The remaining notes are on the crystal's structure and ground state.", "Without spin–orbit coupling, the gap in r²SCAN+rVV10 of a halide of Tl or Pb is typically about 10% too narrow.", "With spin–orbit coupling a gap in r²SCAN+rVV10 is usually too narrow, so it needn't be nearer the real one than the gap without."], "caution": "Some of these results are doubtful; see the notes after them.", "values": {"refractive_index_at_long_wavelengths": 1.78, "electronic_permittivity": 3.17, "refractive_index_at_589_nm": 1.83, "birefringence_at_long_wavelengths": 0.007, "birefringence_at_589_nm": 0.008, "abbe_number": 24, "onset_of_direct_absorption_at_1_per_μm_eV": 4.74, "onset_above_band_gap_eV": 0.16, "onset_of_direct_absorption_at_10_per_μm_eV": 5.11, "direct_absorption_at_589_nm_per_μm": 0, "efficiency_of_an_ideal_solar_cell_0.5_μm_thick_by_direct_absorption_percent": 0.0}, "structure": {"cell": {"a": 8.583, "b": 14.857, "c": 8.58, "beta": 109.53}, "sites": [["Cs", "2a", 0, 0, 0], ["Cs", "2d", 0, 0.5, 0.5], ["Cs", "4g", 0, 0.3382, 0], ["Tl", "4h", 0, 0.1682, 0.5], ["Br", "4i", 0.2273, 0, 0.7292], ["Br", "8j", 0.247, 0.1742, 0.2646]], "relaxed_in": "r²SCAN+rVV10", "starting_structure": "a calculated one from the Alexandria database"}, "ground_state": {"method": "r²SCAN+rVV10", "program": "dft", "energy_above_hull_meV_per_atom": 49, "magnetic_order": "none"}, "notes_on_the_results": {"notes": ["Every transition is moved up by 0.54 eV, which makes the least direct gap 4.59 eV, as in HSE06. That is also its band gap, to within 0.02 eV.", "The transition across r²SCAN+rVV10's least direct gap, at the zone-boundary point k = (0, 0, 0.5), is forbidden or nearly so: its Kane energy 2|p|²/m is under 0.01 eV. The first transition at that point whose mean Kane energy is 1 eV or more lies 0.09 eV higher.", "Some polarisation reaches 1 per μm at 4.69 eV, and at 5.00 eV all of them do, a spread of 0.31 eV. The first polarisation lies nearly perpendicular to the ab plane and the last along a, 89° apart.", "Up to 12 eV, the mean ε₂, smoothed by 0.1 eV, has peaks of 6.2 at 6.1 eV and 3.5 at 9.3 eV.", "Spin–orbit coupling, which is left out, narrows the least direct gap by 0.25 eV, and may move the onsets by as much."]}, "run_times": {"this_property": ["HSE06 single point with band energies (12 atoms, 18 k-points, bands at 6 k-points): 24 s on 16 vCPUs (Intel Xeon).", "r²SCAN+rVV10 single point with independent-particle optics (12 atoms, 32 k-points, 16-point k-mesh for the optics, 137 bands, k·p interpolation between the k-points): 78 s on 4 vCPUs (Intel Xeon).", "r²SCAN+rVV10 single point with independent-particle optics (12 atoms, 32 k-points, 1 k-point for the optics, 39 empty bands): 47 s on 4 vCPUs (Intel Xeon).", "Together these used 15 vCPU-minutes."]}}